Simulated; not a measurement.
{"formula": "CoFeP4O12", "space_group": "C2/c", "property": "infrared spectrum", "method": {"name": "r²SCAN+U (U = 2.3 eV on Co and 2.5 eV on Fe), from the harmonic vibrations at Γ and the Born charges, with those charges from Berry phases, and with the electronic permittivity in HSE06", "program": "dft", "known_error": "In our tests of r²SCAN on 200 measured infrared and Raman lines of 41 crystals, half of the frequencies were within 1.6% and nine in ten within 7%, soft ones worst, but no intensity was compared with a measurement; none of those tests was on a magnet."}, "notes": ["In our tests HSE06's electronic permittivity was 5% below the measured one in MnO, and 7 to 25% below PBEsol+U's in four oxides.", "By symmetry, the optical modes are 25Ag + 26Bg, seen in Raman spectra alone; and 27Au + 27Bu, seen in infrared spectra alone.", "Only a few kinds of bond are examined in naming a mode's motion, so it may also stretch others.", "The lines are at their harmonic, transverse frequencies. Stability away from Γ wasn't calculated. Intensities are areas, averaged over directions and for a mole of the formula as it's written. A relative one has the largest as 100, and is null where symmetry forbids the line. Brackets give the direction of the field that is absorbed. Only the main shares of the kinetic energy are given.", "The remaining notes are on the crystal's structure and ground state.", "In our tests on oxides, the gap in r²SCAN with a U missed measured ones by 0.5 eV on average, and was about as often too wide as too narrow.", "r²SCAN+U can choose the wrong magnetic order, or give one to a crystal that really has none."], "values": {"infrared_active_lines": 54, "strongest_line_cm-1": 997, "its_intensity_km_per_mol": 2617, "total_intensity_km_per_mol": 13106, "highest_polar_longitudinal_frequency_cm-1": 1365, "lines": [{"frequency_cm-1": 61, "symmetry": "Bu (⊥ b)", "relative_intensity": 0, "raman_active": false, "kinetic_energy": "O 71%, P 27%", "motion": "shifts P₄O₁₂ groups"}, {"frequency_cm-1": 72, "symmetry": "Ag", "relative_intensity": null, "raman_active": true, "kinetic_energy": "O 91%", "motion": "bends P₄O₁₂ groups"}, {"frequency_cm-1": 80, "symmetry": "Bg", "relative_intensity": null, "raman_active": true, "kinetic_energy": "O 89%", "motion": "bends P₄O₁₂ groups"}, {"frequency_cm-1": 88, "symmetry": "Bg", "relative_intensity": null, "raman_active": true, "kinetic_energy": "O 71%, P 28%", "motion": "turns P₄O₁₂ groups"}, {"frequency_cm-1": 90, "symmetry": "Ag", "relative_intensity": null, "raman_active": true, "kinetic_energy": "O 75%, P 23%", "motion": "turns P₄O₁₂ groups"}, {"frequency_cm-1": 97, "symmetry": "Au (∥ b)", "relative_intensity": 0, "raman_active": false, "kinetic_energy": "O 45%, P 28%, Co 26%", "motion": "shifts P₄O₁₂ groups"}, {"frequency_cm-1": 120, "symmetry": "Bg", "relative_intensity": null, "raman_active": true, "kinetic_energy": "O 55%, Fe 27%, P 18%", "motion": "turns P₄O₁₂ groups"}, {"frequency_cm-1": 126, "symmetry": "Au (∥ b)", "relative_intensity": 0, "raman_active": false, "kinetic_energy": "O 52%, Co 25%, P 22%"}, {"frequency_cm-1": 129, "symmetry": "Au (∥ b)", "relative_intensity": 0, "raman_active": false, "kinetic_energy": "O 69%, P 21%"}, {"frequency_cm-1": 132, "symmetry": "Bu (⊥ b)", "relative_intensity": 0, "raman_active": false, "kinetic_energy": "O 57%, Co 23%", "motion": "bends P₄O₁₂ groups"}, {"frequency_cm-1": 138, "symmetry": "Bg", "relative_intensity": null, "raman_active": true, "kinetic_energy": "O 65%, Fe 18%, P 17%", "motion": "turns P₄O₁₂ groups"}, {"frequency_cm-1": 146, "symmetry": "Bu (⊥ b)", "relative_intensity": 3, "raman_active": false, "kinetic_energy": "O 52%, Fe 33%"}, {"frequency_cm-1": 153, "symmetry": "Bg", "relative_intensity": null, "raman_active": true, "kinetic_energy": "Fe 50%, O 36%"}, {"frequency_cm-1": 156, "symmetry": "Ag", "relative_intensity": null, "raman_active": true, "kinetic_energy": "O 52%, Fe 27%, P 21%", "motion": "turns P₄O₁₂ groups"}, {"frequency_cm-1": 157, "symmetry": "Bu (⊥ b)", "relative_intensity": 0, "raman_active": false, "kinetic_energy": "Co 40%, O 37%, Fe 19%"}, {"frequency_cm-1": 169, "symmetry": "Bu (⊥ b)", "relative_intensity": 1, "raman_active": false, "kinetic_energy": "O 40%, Fe 32%, Co 20%"}, {"frequency_cm-1": 170, "symmetry": "Au (∥ b)", "relative_intensity": 0, "raman_active": false, "kinetic_energy": "O 38%, Co 28%, Fe 26%"}, {"frequency_cm-1": 172, "symmetry": "Ag", "relative_intensity": null, "raman_active": true, "kinetic_energy": "O 56%, Fe 26%, P 19%"}, {"frequency_cm-1": 183, "symmetry": "Bg", "relative_intensity": null, "raman_active": true, "kinetic_energy": "O 65%, Fe 25%", "motion": "bends P₄O₁₂ groups"}, {"frequency_cm-1": 187, "symmetry": "Au (∥ b)", "relative_intensity": 0, "raman_active": false, "kinetic_energy": "O 61%, Co 29%"}, {"frequency_cm-1": 200, "symmetry": "Ag", "relative_intensity": null, "raman_active": true, "kinetic_energy": "O 67%, Fe 21%"}, {"frequency_cm-1": 209, "symmetry": "Bu (⊥ b)", "relative_intensity": 0, "raman_active": false, "kinetic_energy": "Co 46%, O 32%, Fe 16%"}, {"frequency_cm-1": 209, "symmetry": "Bg", "relative_intensity": null, "raman_active": true, "kinetic_energy": "O 57%, Fe 34%"}, {"frequency_cm-1": 210, "symmetry": "Au (∥ b)", "relative_intensity": 2, "raman_active": false, "kinetic_energy": "O 68%", "motion": "bends P₄O₁₂ groups"}, {"frequency_cm-1": 211, "symmetry": "Ag", "relative_intensity": null, "raman_active": true, "kinetic_energy": "O 70%, P 24%"}, {"frequency_cm-1": 216, "symmetry": "Bu (⊥ b)", "relative_intensity": 7, "raman_active": false, "kinetic_energy": "O 38%, Co 28%, Fe 25%"}, {"frequency_cm-1": 222, "symmetry": "Ag", "relative_intensity": null, "raman_active": true, "kinetic_energy": "O 81%, P 19%", "motion": "bends P₄O₁₂ groups"}, {"frequency_cm-1": 223, "symmetry": "Au (∥ b)", "relative_intensity": 0, "raman_active": false, "kinetic_energy": "Co 78%, O 19%"}, {"frequency_cm-1": 231, "symmetry": "Bu (⊥ b)", "relative_intensity": 7, "raman_active": false, "kinetic_energy": "Co 45%, O 28%, Fe 25%"}, {"frequency_cm-1": 240, "symmetry": "Au (∥ b)", "relative_intensity": 5, "raman_active": false, "kinetic_energy": "O 60%, Fe 22%"}, {"frequency_cm-1": 240, "symmetry": "Bg", "relative_intensity": null, "raman_active": true, "kinetic_energy": "O 67%, Fe 21%", "motion": "bends P₄O₁₂ groups"}, {"frequency_cm-1": 244, "symmetry": "Bu (⊥ b)", "relative_intensity": 4, "raman_active": false, "kinetic_energy": "O 84%", "motion": "bends P₄O₁₂ groups"}, {"frequency_cm-1": 267, "symmetry": "Au (∥ b)", "relative_intensity": 2, "raman_active": false, "kinetic_energy": "O 55%, Co 26%"}, {"frequency_cm-1": 279, "symmetry": "Bg", "relative_intensity": null, "raman_active": true, "kinetic_energy": "O 77%, P 16%", "motion": "bends P₄O₁₂ groups"}, {"frequency_cm-1": 281, "symmetry": "Bu (⊥ b)", "relative_intensity": 2, "raman_active": false, "kinetic_energy": "O 72%, Co 21%", "motion": "bends P₄O₁₂ groups"}, {"frequency_cm-1": 283, "symmetry": "Ag", "relative_intensity": null, "raman_active": true, "kinetic_energy": "O 72%, P 19%", "motion": "bends P₄O₁₂ groups"}, {"frequency_cm-1": 301, "symmetry": "Au (∥ b)", "relative_intensity": 5, "raman_active": false, "kinetic_energy": "O 76%, Co 17%", "motion": "bends P₄O₁₂ groups"}, {"frequency_cm-1": 312, "symmetry": "Bg", "relative_intensity": null, "raman_active": true, "kinetic_energy": "O 84%", "motion": "bends P₄O₁₂ groups"}, {"frequency_cm-1": 318, "symmetry": "Bu (⊥ b)", "relative_intensity": 2, "raman_active": false, "kinetic_energy": "O 92%", "motion": "bends P₄O₁₂ groups"}, {"frequency_cm-1": 327, "symmetry": "Ag", "relative_intensity": null, "raman_active": true, "kinetic_energy": "O 92%", "motion": "bends P₄O₁₂ groups"}, {"frequency_cm-1": 328, "symmetry": "Au (∥ b)", "relative_intensity": 2, "raman_active": false, "kinetic_energy": "O 89%", "motion": "bends P₄O₁₂ groups"}, {"frequency_cm-1": 333, "symmetry": "Au (∥ b)", "relative_intensity": 0, "raman_active": false, "kinetic_energy": "O 90%", "motion": "bends P₄O₁₂ groups"}, {"frequency_cm-1": 337, "symmetry": "Bu (⊥ b)", "relative_intensity": 0, "raman_active": false, "kinetic_energy": "O 90%", "motion": "bends P₄O₁₂ groups"}, {"frequency_cm-1": 339, "symmetry": "Ag", "relative_intensity": null, "raman_active": true, "kinetic_energy": "O 91%", "motion": "bends P₄O₁₂ groups"}, {"frequency_cm-1": 339, "symmetry": "Bg", "relative_intensity": null, "raman_active": true, "kinetic_energy": "O 80%, P 16%", "motion": "bends P₄O₁₂ groups"}, {"frequency_cm-1": 356, "symmetry": "Bu (⊥ b)", "relative_intensity": 0, "raman_active": false, "kinetic_energy": "O 79%", "motion": "bends P₄O₁₂ groups"}, {"frequency_cm-1": 370, "symmetry": "Au (∥ b)", "relative_intensity": 1, "raman_active": false, "kinetic_energy": "O 84%", "motion": "bends P₄O₁₂ groups"}, {"frequency_cm-1": 373, "symmetry": "Bg", "relative_intensity": null, "raman_active": true, "kinetic_energy": "O 80%, P 19%", "motion": "bends P₄O₁₂ groups"}, {"frequency_cm-1": 382, "symmetry": "Ag", "relative_intensity": null, "raman_active": true, "kinetic_energy": "O 80%, P 20%", "motion": "bends P₄O₁₂ groups"}, {"frequency_cm-1": 399, "symmetry": "Ag", "relative_intensity": null, "raman_active": true, "kinetic_energy": "O 71%, P 25%", "motion": "bends P₄O₁₂ groups"}, {"frequency_cm-1": 403, "symmetry": "Bu (⊥ b)", "relative_intensity": 0, "raman_active": false, "kinetic_energy": "O 82%", "motion": "bends P₄O₁₂ groups"}, {"frequency_cm-1": 405, "symmetry": "Bg", "relative_intensity": null, "raman_active": true, "kinetic_energy": "O 78%, P 21%", "motion": "bends P₄O₁₂ groups"}, {"frequency_cm-1": 411, "symmetry": "Au (∥ b)", "relative_intensity": 0, "raman_active": false, "kinetic_energy": "O 88%", "motion": "bends P₄O₁₂ groups"}, {"frequency_cm-1": 426, "symmetry": "Bg", "relative_intensity": null, "raman_active": true, "kinetic_energy": "O 85%, P 15%", "motion": "bends P₄O₁₂ groups"}, {"frequency_cm-1": 441, "symmetry": "Ag", "relative_intensity": null, "raman_active": true, "kinetic_energy": "O 90%", "motion": "bends P₄O₁₂ groups"}, {"frequency_cm-1": 442, "symmetry": "Bg", "relative_intensity": null, "raman_active": true, "kinetic_energy": "O 56%, P 43%", "motion": "bends P₄O₁₂ groups"}, {"frequency_cm-1": 446, "symmetry": "Ag", "relative_intensity": null, "raman_active": true, "kinetic_energy": "O 59%, P 40%", "motion": "bends P₄O₁₂ groups"}, {"frequency_cm-1": 451, "symmetry": "Bu (⊥ b)", "relative_intensity": 1, "raman_active": false, "kinetic_energy": "O 52%, P 43%", "motion": "bends P₄O₁₂ groups"}, {"frequency_cm-1": 456, "symmetry": "Au (∥ b)", "relative_intensity": 2, "raman_active": false, "kinetic_energy": "O 55%, P 43%", "motion": "bends P₄O₁₂ groups"}, {"frequency_cm-1": 493, "symmetry": "Bu (⊥ b)", "relative_intensity": 20, "raman_active": false, "kinetic_energy": "O 63%, P 35%", "motion": "bends P₄O₁₂ groups"}, {"frequency_cm-1": 494, "symmetry": "Au (∥ b)", "relative_intensity": 27, "raman_active": false, "kinetic_energy": "O 62%, P 35%", "motion": "bends P₄O₁₂ groups"}, {"frequency_cm-1": 500, "symmetry": "Ag", "relative_intensity": null, "raman_active": true, "kinetic_energy": "O 71%, P 29%", "motion": "bends P₄O₁₂ groups"}, {"frequency_cm-1": 503, "symmetry": "Bu (⊥ b)", "relative_intensity": 8, "raman_active": false, "kinetic_energy": "O 81%, P 17%", "motion": "bends P₄O₁₂ groups"}, {"frequency_cm-1": 524, "symmetry": "Bg", "relative_intensity": null, "raman_active": true, "kinetic_energy": "O 74%, P 24%", "motion": "bends P₄O₁₂ groups"}, {"frequency_cm-1": 527, "symmetry": "Au (∥ b)", "relative_intensity": 0, "raman_active": false, "kinetic_energy": "O 92%", "motion": "bends P₄O₁₂ groups"}, {"frequency_cm-1": 543, "symmetry": "Bu (⊥ b)", "relative_intensity": 11, "raman_active": false, "kinetic_energy": "O 73%, P 25%", "motion": "bends P₄O₁₂ groups"}, {"frequency_cm-1": 562, "symmetry": "Ag", "relative_intensity": null, "raman_active": true, "kinetic_energy": "O 79%, P 21%", "motion": "bends P₄O₁₂ groups"}, {"frequency_cm-1": 563, "symmetry": "Au (∥ b)", "relative_intensity": 2, "raman_active": false, "kinetic_energy": "O 66%, P 31%", "motion": "bends P₄O₁₂ groups"}, {"frequency_cm-1": 564, "symmetry": "Bg", "relative_intensity": null, "raman_active": true, "kinetic_energy": "O 82%, P 17%", "motion": "bends P₄O₁₂ groups"}, {"frequency_cm-1": 574, "symmetry": "Au (∥ b)", "relative_intensity": 3, "raman_active": false, "kinetic_energy": "O 70%, P 28%", "motion": "bends P₄O₁₂ groups"}, {"frequency_cm-1": 579, "symmetry": "Bu (⊥ b)", "relative_intensity": 0, "raman_active": false, "kinetic_energy": "O 73%, P 26%", "motion": "bends P₄O₁₂ groups"}, {"frequency_cm-1": 592, "symmetry": "Bg", "relative_intensity": null, "raman_active": true, "kinetic_energy": "O 84%, P 16%", "motion": "bends P₄O₁₂ groups"}, {"frequency_cm-1": 601, "symmetry": "Ag", "relative_intensity": null, "raman_active": true, "kinetic_energy": "O 82%, P 17%", "motion": "bends P₄O₁₂ groups"}, {"frequency_cm-1": 653, "symmetry": "Bg", "relative_intensity": null, "raman_active": true, "kinetic_energy": "O 52%, P 48%", "motion": "stretches P–O symmetrically"}, {"frequency_cm-1": 672, "symmetry": "Ag", "relative_intensity": null, "raman_active": true, "kinetic_energy": "O 53%, P 47%", "motion": "stretches P–O symmetrically"}, {"frequency_cm-1": 705, "symmetry": "Bu (⊥ b)", "relative_intensity": 7, "raman_active": false, "kinetic_energy": "P 62%, O 37%", "motion": "stretches P–O"}, {"frequency_cm-1": 707, "symmetry": "Au (∥ b)", "relative_intensity": 1, "raman_active": false, "kinetic_energy": "P 63%, O 36%", "motion": "stretches P–O"}, {"frequency_cm-1": 726, "symmetry": "Bu (⊥ b)", "relative_intensity": 8, "raman_active": false, "kinetic_energy": "P 51%, O 48%", "motion": "stretches P–O"}, {"frequency_cm-1": 732, "symmetry": "Au (∥ b)", "relative_intensity": 3, "raman_active": false, "kinetic_energy": "O 52%, P 48%", "motion": "stretches P–O"}, {"frequency_cm-1": 782, "symmetry": "Ag", "relative_intensity": null, "raman_active": true, "kinetic_energy": "P 72%, O 28%", "motion": "stretches P–O"}, {"frequency_cm-1": 805, "symmetry": "Bg", "relative_intensity": null, "raman_active": true, "kinetic_energy": "P 72%, O 28%", "motion": "stretches P–O"}, {"frequency_cm-1": 911, "symmetry": "Ag", "relative_intensity": null, "raman_active": true, "kinetic_energy": "O 87%", "motion": "stretches P–O antisymmetrically"}, {"frequency_cm-1": 911, "symmetry": "Bg", "relative_intensity": null, "raman_active": true, "kinetic_energy": "O 87%", "motion": "stretches P–O antisymmetrically"}, {"frequency_cm-1": 976, "symmetry": "Bu (⊥ b)", "relative_intensity": 8, "raman_active": false, "kinetic_energy": "O 76%, P 24%", "motion": "stretches P–O"}, {"frequency_cm-1": 997, "symmetry": "Bu (⊥ b)", "relative_intensity": 100, "raman_active": false, "kinetic_energy": "O 79%, P 21%", "motion": "stretches P–O"}, {"frequency_cm-1": 1011, "symmetry": "Au (∥ b)", "relative_intensity": 6, "raman_active": false, "kinetic_energy": "O 73%, P 26%", "motion": "stretches P–O"}, {"frequency_cm-1": 1020, "symmetry": "Au (∥ b)", "relative_intensity": 79, "raman_active": false, "kinetic_energy": "O 79%, P 21%", "motion": "stretches P–O"}, {"frequency_cm-1": 1031, "symmetry": "Bg", "relative_intensity": null, "raman_active": true, "kinetic_energy": "O 70%, P 30%", "motion": "stretches P–O"}, {"frequency_cm-1": 1033, "symmetry": "Ag", "relative_intensity": null, "raman_active": true, "kinetic_energy": "O 69%, P 31%", "motion": "stretches P–O"}, {"frequency_cm-1": 1061, "symmetry": "Ag", "relative_intensity": null, "raman_active": true, "kinetic_energy": "O 97%", "motion": "stretches P–O"}, {"frequency_cm-1": 1068, "symmetry": "Bg", "relative_intensity": null, "raman_active": true, "kinetic_energy": "O 89%", "motion": "stretches P–O"}, {"frequency_cm-1": 1080, "symmetry": "Bu (⊥ b)", "relative_intensity": 31, "raman_active": false, "kinetic_energy": "O 79%, P 21%", "motion": "stretches P–O"}, {"frequency_cm-1": 1098, "symmetry": "Au (∥ b)", "relative_intensity": 0, "raman_active": false, "kinetic_energy": "O 78%, P 22%", "motion": "stretches P–O"}, {"frequency_cm-1": 1109, "symmetry": "Bu (⊥ b)", "relative_intensity": 3, "raman_active": false, "kinetic_energy": "O 76%, P 23%", "motion": "stretches P–O"}, {"frequency_cm-1": 1110, "symmetry": "Au (∥ b)", "relative_intensity": 1, "raman_active": false, "kinetic_energy": "O 77%, P 23%", "motion": "stretches P–O"}, {"frequency_cm-1": 1126, "symmetry": "Bg", "relative_intensity": null, "raman_active": true, "kinetic_energy": "O 68%, P 32%", "motion": "stretches P–O"}, {"frequency_cm-1": 1151, "symmetry": "Ag", "relative_intensity": null, "raman_active": true, "kinetic_energy": "O 66%, P 34%", "motion": "stretches P–O"}, {"frequency_cm-1": 1208, "symmetry": "Bg", "relative_intensity": null, "raman_active": true, "kinetic_energy": "O 61%, P 39%", "motion": "stretches P–O"}, {"frequency_cm-1": 1257, "symmetry": "Bu (⊥ b)", "relative_intensity": 14, "raman_active": false, "kinetic_energy": "O 60%, P 40%", "motion": "stretches P–O antisymmetrically"}, {"frequency_cm-1": 1264, "symmetry": "Ag", "relative_intensity": null, "raman_active": true, "kinetic_energy": "O 61%, P 39%", "motion": "stretches P–O"}, {"frequency_cm-1": 1274, "symmetry": "Au (∥ b)", "relative_intensity": 9, "raman_active": false, "kinetic_energy": "O 59%, P 41%", "motion": "stretches P–O antisymmetrically"}, {"frequency_cm-1": 1279, "symmetry": "Bu (⊥ b)", "relative_intensity": 77, "raman_active": false, "kinetic_energy": "O 59%, P 41%", "motion": "stretches P–O antisymmetrically"}, {"frequency_cm-1": 1303, "symmetry": "Ag", "relative_intensity": null, "raman_active": true, "kinetic_energy": "O 60%, P 40%", "motion": "stretches P–O"}, {"frequency_cm-1": 1322, "symmetry": "Au (∥ b)", "relative_intensity": 29, "raman_active": false, "kinetic_energy": "O 60%, P 39%", "motion": "stretches P–O antisymmetrically"}, {"frequency_cm-1": 1326, "symmetry": "Bg", "relative_intensity": null, "raman_active": true, "kinetic_energy": "O 58%, P 41%", "motion": "stretches P–O antisymmetrically"}]}, "structure": {"cell": {"a": 11.861, "b": 8.359, "c": 9.96, "beta": 118.56}, "sites": [["Co", "4c", 0.25, 0.25, 0], ["Fe", "4e", 0, 0.5524, 0.25], ["P", "8f", 0.01, 0.2348, 0.4773], ["P", "8f", 0.195, 0.0065, 0.6968], ["O", "8f", 0.0344, 0.3757, 0.4069], ["O", "8f", 0.0482, 0.2561, 0.918], ["O", "8f", 0.0756, 0.1093, 0.1538], ["O", "8f", 0.142, 0.1399, 0.5658], ["O", "8f", 0.2044, 0.4168, 0.824], ["O", "8f", 0.2322, 0.0761, 0.8479]], "relaxed_in": "r²SCAN+U (U = 2.3 eV on Co and 2.5 eV on Fe)", "starting_structure": "a guess, made by putting other elements into another crystal's structure, and relaxing or resizing it with learned potentials"}, "ground_state": {"method": "r²SCAN+U", "program": "dft", "energy_above_hull_meV_per_atom": 0, "magnetic_order": "antiferromagnetic"}, "notes_on_the_results": {"notes": ["The Born charges, as means over directions and each element's atoms, are 2.37 for Co, 2.58 for Fe, 3.66 for P and −1.63 for O. A line's dipole needn't follow from the mean Born charges, since their principal values run from −3.23 to −0.94 for O."]}, "run_times": {"this_property": ["r²SCAN+U finite-difference Γ-point phonons with their ground state (72 atoms, 24 k-points, spin-polarised): 3.1 h on 16 vCPUs (Intel Xeon).", "r²SCAN+U single point with Berry-phase polarisation, 55 runs (72 atoms, 36 k-points, spin-polarised): 2.1 to 11 min each on 16 vCPUs (Intel Xeon), summing to 5.5 h.", "HSE06 single point (72 atoms, 9 k-points, spin-polarised): 84 min on 16 vCPUs (Intel Xeon).", "HSE06 DFPT permittivity and Born charges with their ground state (72 atoms, 9 k-points, further k-points of its own for the field's response, spin-polarised): 54 min on 32 vCPUs (Intel Xeon).", "Together these used 189 vCPU-hours."]}}